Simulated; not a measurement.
{"material": "A free film of tetragonal (P4₂/nmc) Hf0.5Zr0.5O2 with (110) faces, 8 layers of cations thick, with its lattice free, bare", "series": ["A free film of tetragonal (P4₂/nmc) Hf0.5Zr0.5O2 with (110) faces, 8 layers of cations thick, bare. What changes is the strain.", "A free film of tetragonal (P4₂/nmc) Hf0.5Zr0.5O2 with (110) faces, with its lattice free, bare. What changes is the thickness.", "A free film of a compound in the phase tetragonal (P4₂/nmc) with (110) faces, 8 layers of cations thick, with its lattice free, bare. What changes is the compound.", "A free film of Hf0.5Zr0.5O2 with faces that come from the fluorite cube's {100}, 8 layers of cations thick, with its lattice free, bare. What changes is the phase and its face."], "method": "Plane-wave PAW DFT in VASP 6.6.1, with static nuclei and a 600 eV cutoff, on a neutral periodic film of Hf8Zr8O32 with 14 Å of vacuum and a dipole correction. It was cut from the crystal's r²SCAN+rVV10 structure (indexed on a cell of 3.580, 3.580 and 5.181 Å at 90.0°, 90.0° and 90.0°), with a face of 5.062 × 5.181 Å at 90.0°. Hf and Zr fill alternate planes, which cross the film. Energies are on a 2×2 k-mesh that is shifted off Γ. Levels are on a 2×2 one with Γ, which can miss a band's edge, and so are HSE06's energies, as differences from r²SCAN+rVV10's. One-shot HSE06 is HSE06's energy and levels on r²SCAN+rVV10's orbitals, without self-consistency. There is no vibrational energy, substrate or electrode. It began as the film that was found at that lattice with the help of the learned potential PET-MAD, whose search is in its own record, and r²SCAN+rVV10 then relaxed its atoms and its face's cell, with steps from PET-MAD. Areas are those before that, and its bonds are compared with the crystal's with that strain undone. Every atom was free, with no symmetry. The other functionals' values are single points on that structure and on its crystal's. By our own marks, a film keeps its phase if at most a twentieth of its middle layers' bonds break, as few are new, and as vectors they lie within 0.3 Å of the crystal's on average, and keep 40% of the differences between their lengths. A bond that moves by over 1.2 Å counts as broken.", "known_errors": ["r²SCAN+rVV10's bare surface energies, as means over Wulff shapes, against 17 measured on oxides, nearly all by calorimetry on powders: 28% off on average (our mark is 25%), and 7 are too large in size; the changes between them are 79% off (mark 50%), and 37 of 49 go the right way. This missed our marks. The measurements disagree too: monoclinic ZrO2 has 3.45 J/m² by its heat of solution (Radha et al., 2009), and 1.93 by that of adsorbing water (Drazin and Castro, 2015).", "r²SCAN+rVV10's shifts of the outer atoms, against 18 from diffraction on TiO2, Al2O3, MgO and ZnO: 64% off on average (our mark is 40%), and 12 are too large in size; 16 of 18 have the right sign. This missed our marks.", "The crystals' ionisation energies in HSE06, one-shot or self-consistent, against 9 from photoemission on oxides and GaN: 7% off on average (our mark is 10%), and 3 are too large in size; the changes between them are 71% off (mark 50%), and 24 of 27 go the right way. This missed our marks.", "A search with twice the effort, from another seed, found a lower form, by over 0.02 J/m², in 0 of 40 bare films that keep their phase. The largest gain was 0.00 J/m², or 0% of their mean surface energy.", "The records give the forms so found, but a film with no such start may have missed as much.", "In PBEsol, Quantum ESPRESSO's energies for each area differ from VASP's by 1.1% on average, in 82 of our bare films.", "On average over the 306 of our bare Hf0.5Zr0.5O2 films that had both, one-shot HSE06 differs from self-consistent HSE06 by 0.2% in the energy for each area, +0.05 eV (+0.6%) in the ionisation energy and +0.13 eV (+2.4%) in the gap."], "doubts": ["Some of these results are doubtful; see the notes after them."], "thickness_at_the_crystal's_density_nm": 2.02, "energies": {"about": "The film's energy over that of its crystal, for the area of its two faces, so it's their mean.", "surface_energy_J_per_m2": {"r²SCAN+rVV10": 1.993, "r²SCAN": 1.744, "PBEsol": 1.657, "LDA": 1.901, "one-shot HSE06": 1.6, "HSE06": 1.597, "spread_as_percent_of_the_main_value": 20}, "the_compound's_usual_phase": "monoclinic (P2₁/c)", "the_film's_energy_over_that_phase's_crystal_meV_per_cation": {"r²SCAN+rVV10": 502.7, "r²SCAN": 471.0, "PBEsol": 445.6, "LDA": 473.7, "one-shot HSE06": 453.3, "HSE06": 451.6}, "its_own_crystal's_part_of_that_meV_per_cation": {"r²SCAN+rVV10": 94.9, "r²SCAN": 114.1, "PBEsol": 106.6, "LDA": 84.7, "one-shot HSE06": 125.9, "HSE06": 124.8}}, "r²SCAN+rVV10_stress": {"principal_strains_percent": [-0.53, -2.07], "energy_gained_by_freeing_the_lattice_meV_per_cation": 13.7}, "levels_eV": {"the_top's_vacuum_over_the_bottom's": {"r²SCAN+rVV10": -0.01, "r²SCAN": -0.01, "PBEsol": -0.01, "LDA": -0.01, "HSE06": -0.02}, "about_the_edges": "Against the vacuum beside each face. The film's own edges are its last filled and first empty levels, wherever in the film they lie. The crystal's edges are those of the bulk, placed by the mean potential at the middle layers' cations, so they leave out surface states and confinement.", "the_film's_own_edges": {"r²SCAN+rVV10": {"top": {"ionisation_energy": 7.63, "electron_affinity": 3.61}, "bottom": {"ionisation_energy": 7.64, "electron_affinity": 3.63}, "gap": 4.01}, "one-shot HSE06": {"top": {"ionisation_energy": 8.4, "electron_affinity": 3.15}, "bottom": {"ionisation_energy": 8.42, "electron_affinity": 3.16}, "gap": 5.26}, "HSE06": {"top": {"ionisation_energy": 8.36, "electron_affinity": 3.23}, "bottom": {"ionisation_energy": 8.38, "electron_affinity": 3.24}, "gap": 5.13}}, "the_crystal's_edges": {"r²SCAN+rVV10": {"top": {"ionisation_energy": 8.28, "electron_affinity": 3.47}, "bottom": {"ionisation_energy": 8.29, "electron_affinity": 3.48}, "gap": 4.81}, "one-shot HSE06": {"top": {"ionisation_energy": 8.98, "electron_affinity": 2.95}, "bottom": {"ionisation_energy": 9.0, "electron_affinity": 2.97}, "gap": 6.03}, "HSE06": {"top": {"ionisation_energy": 9.01, "electron_affinity": 3.07}, "bottom": {"ionisation_energy": 9.02, "electron_affinity": 3.09}, "gap": 5.94}}}, "r²SCAN+rVV10_structure": {"about": "Coordinations are Hoppe's effective ones, with their weighted bond lengths. An anion's charge is Bader's, with its hydrogens'. A face's anions are those down to 1.2 Å under its outer layer of cations.", "space_group_within_0.05_A": "P2_1", "its_cut_leaves_two_like_faces": true, "the_crystal": {"coordination": 6.7, "bond_A": 2.15, "bader_charge_e": 2.68, "anions": ["8 O on 4 cations at 2.22 Å, -1.34 e"]}, "layers_of_cations_from_the_top": {"coordination": [4.8, 6.3, 6.9, 7.0, 7.0, 6.9, 6.3, 4.8], "bond_A": [2.054, 2.13, 2.154, 2.154, 2.154, 2.154, 2.13, 2.054], "bader_charge_e": [2.59, 2.67, 2.68, 2.68, 2.68, 2.68, 2.67, 2.59]}, "spacings_between_them_A": [2.64, 2.58, 2.56, 2.554, 2.559, 2.582, 2.637], "their_changes_from_the_crystal's_percent": [4.3, 1.9, 1.1, 0.9, 1.1, 2.0, 4.2], "each_face's_anions_and_any_foreign_ones_inside": {"top": ["2 O on 2 cations at 2.02 Å, -1.27 e", "1 O on 3 cations at 2.11 Å, -1.33 e", "1 O on 4 cations at 2.23 Å, -1.34 e"], "bottom": ["2 O on 2 cations at 2.02 Å, -1.26 e", "1 O on 3 cations at 2.11 Å, -1.33 e", "1 O on 4 cations at 2.23 Å, -1.34 e"]}, "cell_A": [[5.036, -0.002, 0.0], [-0.002, 5.073, 0.0], [0.0, 0.0, 34.0]], "fractional_positions": {"O": "0.7709 0.2384 0.7945; 0.2776 0.7285 0.7938; 0.2819 0.2145 0.7395; 0.7843 0.7317 0.7375; 0.7754 0.2375 0.7183; 0.2906 0.7081 0.7173; 0.2485 0.2269 0.6584; 0.7637 0.7648 0.6574; 0.7557 0.2690 0.6446; 0.2519 0.7269 0.6438; 0.2488 0.2877 0.5791; 0.7601 0.7152 0.5787; 0.7593 0.2121 0.5717; 0.2492 0.7916 0.5712; 0.7546 0.3018 0.5001; 0.2546 0.2137 0.5001; 0.7546 0.7887 0.4998; 0.2545 0.7006 0.4998; 0.7492 0.2115 0.4287; 0.2594 0.7906 0.4283; 0.2599 0.2875 0.4212; 0.7486 0.7154 0.4209; 0.7512 0.2761 0.3560; 0.2545 0.7337 0.3554; 0.2627 0.2379 0.3425; 0.7471 0.7759 0.3415; 0.7872 0.2932 0.2825; 0.2731 0.7654 0.2817; 0.2818 0.2716 0.2624; 0.7796 0.7875 0.2605; 0.7763 0.2754 0.2061; 0.2696 0.7659 0.2055", "Zr": "0.0193 0.9854 0.7680; 0.5089 0.9972 0.6902; 0.0065 0.0002 0.6130; 0.5057 0.0012 0.5364; 0.0054 0.0014 0.4635; 0.5058 0.0024 0.3869; 0.0069 0.0062 0.3098; 0.5187 0.0190 0.2321", "Hf": "0.5230 0.4844 0.7647; 0.0050 0.5011 0.6872; 0.5076 0.4994 0.6127; 0.0057 0.5011 0.5386; 0.5056 0.5015 0.4613; 0.0068 0.5029 0.3873; 0.5034 0.5022 0.3126; 0.0220 0.5197 0.2352"}}, "notes_on_the_results": {"doubts": ["It isn't the lowest form, as even at the crystal's own lattice a film that we count as having left this phase lies 0.49 J/m² lower in r²SCAN+rVV10."]}, "run_times": ["a crystal's r²SCAN+rVV10 relaxation in VASP, with steps from PET-MAD, 5 runs (12 to 24 atoms): 246 to 776 s each on 16 vCPUs (AMD EPYC, Intel Xeon).", "a search of the faces with the learned potential PET-MAD, 2 runs (48 atoms): 308 to 429 s each on 16 vCPUs (AMD EPYC).", "a film's r²SCAN+rVV10 relaxation in VASP, with steps from PET-MAD, 14 runs (48 atoms): 392 to 2,201 s each on 16 vCPUs (AMD EPYC, Intel Xeon).", "relaxations with the learned potential PET-MAD, 3 runs (48 atoms): 95 to 226 s each on 8 vCPUs (AMD EPYC, Intel Xeon).", "a film's single points in VASP, in r²SCAN+rVV10, r²SCAN, PBEsol and the LDA, with Bader's charges by critic2 (48 atoms): 949 s on 16 vCPUs (AMD EPYC).", "a film's one-shot HSE06 single point in VASP, after one in r²SCAN+rVV10 (48 atoms): 501 s on 16 vCPUs (AMD EPYC).", "a film's HSE06 single point in VASP, after one in r²SCAN+rVV10 (48 atoms): 4,584 s on 32 vCPUs (AMD EPYC).", "a crystal's single points in VASP, in r²SCAN+rVV10, r²SCAN, PBEsol and the LDA, with Bader's charges by critic2 (12 atoms): 136 s on 8 vCPUs (Intel Xeon).", "a crystal's one-shot HSE06 single point in VASP, after one in r²SCAN+rVV10, 3 runs (12 atoms): 97 to 210 s each on 8 vCPUs (AMD EPYC).", "a crystal's HSE06 single point in VASP, after one in r²SCAN+rVV10 (12 atoms): 750 s on 16 vCPUs (AMD EPYC).", "a crystal's single points in VASP, in r²SCAN+rVV10, r²SCAN, PBEsol and the LDA, with Bader's charges by critic2, 2 runs (12 atoms): 192 to 322 s each on 16 vCPUs (AMD EPYC).", "a crystal's HSE06 single point in VASP, after one in r²SCAN+rVV10, 2 runs (12 atoms): 929 to 1,123 s each on 32 vCPUs (AMD EPYC)."]}